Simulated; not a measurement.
{"material": "NbPt₂ on CdS(10-10)", "family": "metallic compounds on III–V and II–VI semiconductors", "design": {"semiconductor": "CdS", "face": "(10-10)", "contact": "NbPt2"}, "name": "NbPt₂ on CdS(10-10)", "semiconductor": "CdS", "semiconductor_face": "(10-10)", "contact": "NbPt2", "contact_structure": "relaxed from COD 1523673", "contact_space_group": "Immm", "spin": "none, so any magnetic order is left out", "terminating_element": null, "segregated_element": null, "method": "Periodic cells of alternating semiconductor and contact, each with two interfaces and its own orientation of the contact, which takes the strain. The learned potential PET-MAD chose each cell's endings and arrangement. Our DFT code then relaxed all but the semiconductor's middle in r²SCAN (PAW, 480 eV). A barrier joins r²SCAN's Fermi level to the bulk's HSE06 band edges through the electrostatic potential in that middle, with spin–orbit coupling in the valence edge. It and the interface energy are means of the cell's two interfaces. The interface energy is against the bulk semiconductor and the strained contact, whose strain energy is the learned potential's, at the chemical potentials given, which are in the middle of any range that is left free, and against the pure element for any added atoms. That with no reservoir has each cell at the potentials that favour it least, of those that the two crystals allow. A relaxation has settled once its forces are under 0.12 eV/Å and the next step promises under 0.03 eV, or once they are under 0.35 eV/Å and two steps have gained under 0.03 eV.", "check_against_measurements": {"summary": "This method failed its comparison with measurements on such contacts. Against 47 published barriers of cleanly laid contacts on III–V crystals, nearly all pure metals and two on an antimony-covered face, it was 0.30 eV off (root mean square), and 0.19 eV too low on average. The difference between two contacts on one crystal was 0.22 eV off, which is worse than the 0.17 eV of predicting none, though the difference between two semiconductors under one metal did beat that. These compounds, the ordered alloys and interface energies are unchecked. So these values are this method's, and aren't known to be a real contact's.", "properties": {}}, "notes": ["every interface is clean and at 0 K; the search lets the outer 3 to 4 Å of each crystal mix, which for a reactive metal can take up most or all of the contact, as that may be only 11 Å thick", "the search is short and can miss the lowest arrangement, and the barriers have no image lowering or band bending", "the k-mesh is shifted to leave out the zone's centre, so states at a band's very edge aren't sampled; a negative barrier means that the Fermi level lies in the band, and its size is rough", "VASP supplied the band edges' small steps from the k-mesh to the true extrema, and the spin–orbit shift", "the comparison with measurements above has no II–VI crystal; in a separate one, electron barriers on ZnS, ZnTe and CdTe were nearly 0.4 eV too low"], "caution": "Some of these results are doubtful; see the notes after them.", "electron_barrier_eV": 0.35, "hole_barrier_eV": 1.81, "hse06_band_gap_eV": 2.16, "interface_energy_J_per_m2": 1.3, "interface_energy_with_no_reservoir_J_per_m2": 1.47, "values_are": "means over the cells", "cells_without_a_result": 0, "barrier_standard_error_eV": 0.14, "barrier_standard_error_is": "from these cells' scatter", "chemical_potentials_against_the_elements_eV": {"Cd": -0.81, "S": -0.81, "Nb": -1.16, "Pt": -0.58}, "cells": [{"contact_face": "(001)", "contact_strains_percent": [3.6, -2.1], "area_angstrom2": 113.1, "formula": "Cd61Nb30Pt60S65", "electron_barrier_eV": 0.73, "hole_barrier_eV": 1.43, "interface_energy_J_per_m2": 1.31, "rough_electron_barriers_at_the_semiconductors_upper_and_lower_faces_from_the_field_in_its_middle_eV": [0.67, 0.79], "k_mesh": [4, 2, 1], "largest_force_eV_per_angstrom": 0.101, "relaxation_settled": true, "thickest_mixed_layer_angstrom": 0.1, "contact_atoms": 90, "contact_atoms_over_3.6_angstrom_from_the_semiconductors": 51, "structure_from_the_learned_potential": {"lattice_angstrom": [[4.17, 6.778, 0.0], [-12.511, 6.778, 0.0], [2.28, 2.935, 40.5]], "species": ["Pt", "Pt", "Pt", "Pt", "Pt", "Pt", "Pt", "Pt", "Pt", "Pt", "Nb", "Nb", "Nb", "Nb", "Nb", "Nb", "Nb", "Nb", "Nb", "Nb", "Pt", "Pt", "Pt", "Pt", "Pt", "Pt", "Pt", "Pt", "Pt", "Pt", "S", "S", "S", "S", "Cd", "Cd", "Cd", "S", "Cd", "S", "Cd", "Cd", "S", "S", "Cd", "Cd", "Cd", "S", "S", "S", "S", "Cd", "S", "S", "Cd", "Cd", "Cd", "S", "Cd", "S", "Cd", "S", "Cd", "S", "Cd", "S", "Cd", "S", "Cd", "S", "Cd", "S", "Cd", "S", "Cd", "S", "Cd", "S", "Cd", "S", "Cd", "S", "Cd", "S", "Cd", "S", "Cd", "S", "Cd", "S", "Cd", "S", "Cd", "S", "Cd", "S", "Cd", "S", "Cd", "S", "Cd", "S", "Cd", "S", "Cd", "S", "Cd", "S", "Cd", "S", "Cd", "S", "Cd", "S", "Cd", "S", "Cd", "S", "Cd", "S", "Cd", "S", "Cd", "S", "S", "S", "S", "Cd", "Cd", "S", "Cd", "Cd", "Cd", "Cd", "Cd", "S", "Cd", "S", "S", "S", "S", "S", "S", "Cd", "Cd", "S", "Cd", "Cd", "Cd", "Cd", "Cd", "S", "S", "S", "Pt", "S", "S", "Pt", "Pt", "Pt", "Pt", "Pt", "Pt", "Pt", "Pt", "Pt", "Nb", "Nb", "Nb", "Nb", "Nb", "Nb", "Nb", "Nb", "Nb", "Nb", "Pt", "Pt", "Pt", "Pt", "Pt", "Pt", "Pt", "Pt", "Pt", "Pt", "Pt", "Pt", "Pt", "Pt", "Pt", "Pt", "Pt", "Pt", "Pt", "Pt", "Nb", "Nb", "Nb", "Nb", "Nb", "Nb", "Nb", "Nb", "Nb", "Nb", "Pt", "Pt", "Pt", "Pt", "Pt", "Pt", "Pt", "Pt", "Pt", "Pt"], "cartesian_positions_angstrom": [[-6.75, 10.906, -17.236], [3.276, 5.526, -17.248], [-1.326, 3.505, -17.215], [1.161, 2.114, -17.246], [-8.837, 7.543, -17.232], [0.772, 6.882, -17.212], [-6.315, 6.194, -17.159], [-1.754, 8.233, -17.14], [-3.816, 4.882, -17.052], [-4.256, 9.535, -17.052], [-8.727, 5.207, -15.905], [-6.127, 3.822, -15.879], [-3.517, 2.435, -15.874], [0.945, 4.517, -15.91], [-9.011, 9.896, -15.914], [-11.192, 6.536, -15.806], [-1.491, 5.914, -15.746], [-1.054, 1.097, -15.774], [-6.566, 8.497, -15.726], [-4.029, 7.218, -15.586], [-6.794, 10.916, -14.495], [-1.282, 3.506, -14.475], [3.145, 5.347, -14.466], [1.299, 2.287, -14.461], [-8.888, 7.551, -14.435], [0.809, 6.868, -14.406], [-6.598, 5.954, -14.333], [-1.452, 8.5, -14.279], [-4.102, 4.419, -14.176], [-4.007, 10.05, -14.152], [-2.631, 6.447, -13.681], [-5.371, 8.017, -13.656], [-10.738, 6.282, -13.408], [-1.562, 1.39, -13.374], [0.856, 4.504, -12.906], [-8.849, 9.772, -12.854], [-8.244, 6.685, -11.826], [-4.151, 10.848, -11.818], [-0.038, 7.253, -11.729], [-4.209, 4.153, -11.72], [-0.018, 0.109, -11.307], [-4.197, 6.645, -11.166], [-8.377, 11.107, -10.843], [0.01, 4.66, -10.655], [-6.319, 3.438, -10.392], [-2.146, 3.427, -10.305], [-6.098, 10.105, -10.291], [-6.356, 7.547, -10.268], [-10.317, 7.639, -10.268], [-2.102, 7.676, -10.248], [2.021, 7.694, -10.161], [2.011, 3.328, -9.783], [-6.263, 4.221, -7.955], [-6.159, 10.975, -7.868], [-10.412, 6.762, -7.869], [2.038, 6.797, -7.792], [-2.064, 6.773, -7.839], [-2.168, 4.23, -7.833], [-6.282, 6.781, -7.813], [2.085, 4.269, -7.478], [-4.228, 3.418, -6.626], [-0.042, 7.644, -6.597], [-0.116, 3.365, -6.597], [0.012, 0.816, -6.643], [-4.112, 10.158, -6.617], [-4.173, 7.599, -6.64], [-8.222, 10.163, -6.609], [-8.347, 7.61, -6.619], [0.0, 6.781, -4.214], [0.0, 4.226, -4.214], [0.0, 0.003, -4.214], [-8.341, 11.004, -4.214], [-4.17, 6.781, -4.214], [-4.17, 4.226, -4.214], [-8.341, 6.781, -4.214], [-4.17, 11.004, -4.214], [-2.085, 3.392, -3.01], [2.085, 7.615, -3.01], [2.085, 3.392, -3.01], [-10.426, 7.615, -3.01], [-6.256, 3.392, -3.01], [-2.085, 7.615, -3.01], [-6.256, 10.169, -3.01], [-6.256, 7.615, -3.01], [2.085, 6.781, -0.602], [2.085, 4.226, -0.602], [-10.426, 6.781, -0.602], [-6.256, 11.004, -0.602], [-2.085, 6.781, -0.602], [-2.085, 4.226, -0.602], [-6.256, 6.781, -0.602], [-6.256, 4.226, -0.602], [0.0, 3.392, 0.602], [0.0, 0.837, 0.602], [-8.341, 10.169, 0.602], [-8.341, 7.615, 0.602], [-4.17, 3.392, 0.602], [0.0, 7.615, 0.602], [-4.17, 10.169, 0.602], [-4.17, 7.615, 0.602], [0.0, 0.003, 3.01], [-8.341, 11.004, 3.01], [-8.341, 6.781, 3.01], [-4.17, 11.004, 3.01], [0.0, 6.781, 3.01], [0.0, 4.226, 3.01], [-4.17, 6.781, 3.01], [-4.17, 4.226, 3.01], [2.085, 3.392, 4.214], [-10.426, 7.615, 4.214], [-6.256, 10.169, 4.214], [-6.256, 7.615, 4.214], [-2.085, 3.392, 4.214], [2.085, 7.615, 4.214], [-6.256, 3.392, 4.214], [-2.085, 7.615, 4.214], [-10.402, 6.748, 6.578], [-6.265, 10.981, 6.637], [-6.242, 6.709, 6.572], [-6.199, 4.166, 6.682], [2.007, 6.758, 6.6], [2.064, 4.201, 6.667], [-1.989, 6.722, 6.564], [-2.114, 4.178, 6.663], [-0.014, 0.86, 7.617], [-4.112, 7.624, 7.607], [-8.316, 7.596, 7.721], [-4.176, 10.17, 7.824], [-8.34, 10.145, 7.854], [-0.026, 7.56, 7.916], [-4.135, 3.335, 7.978], [-0.034, 3.405, 7.905], [-4.005, 6.745, 9.905], [4.091, 6.685, 9.911], [-8.254, 6.688, 10.088], [-4.228, 10.958, 10.257], [-0.075, 6.684, 10.36], [-8.325, 10.951, 10.308], [-0.118, 4.159, 10.359], [-4.124, 4.238, 10.435], [-6.139, 7.756, 10.93], [2.084, 7.83, 10.987], [-10.446, 7.503, 11.06], [2.039, 3.265, 11.26], [-2.117, 10.111, 11.357], [-2.182, 7.585, 11.512], [-6.235, 10.206, 11.762], [-2.162, 3.511, 12.008], [-4.894, 6.966, 12.898], [-10.836, 6.09, 13.079], [-1.126, 0.741, 13.207], [-0.648, 5.28, 13.747], [-7.234, 4.0, 13.824], [-10.246, 10.283, 13.913], [-2.398, 6.872, 13.954], [-7.492, 8.641, 13.969], [-0.399, 8.984, 14.134], [-6.419, 10.651, 14.698], [-3.629, 4.442, 14.751], [-1.208, 3.044, 14.77], [-8.848, 12.107, 14.763], [-4.177, 8.905, 14.798], [-11.35, 8.282, 14.798], [-8.81, 6.862, 14.844], [1.041, 6.535, 14.886], [-6.114, 5.769, 14.925], [-8.883, 9.481, 15.957], [-5.914, 3.233, 16.01], [1.176, 4.09, 16.081], [-1.349, 5.463, 16.165], [-6.406, 8.118, 16.17], [-8.374, 4.614, 16.186], [-3.396, 2.077, 16.264], [-3.892, 6.732, 16.273], [-0.961, 0.729, 16.292], [-10.915, 6.071, 16.308], [-1.549, 7.78, 17.522], [-6.566, 10.452, 17.529], [-9.088, 11.815, 17.533], [-1.105, 3.114, 17.575], [-11.107, 8.503, 17.559], [-3.65, 4.386, 17.609], [-4.039, 9.102, 17.589], [-8.629, 7.097, 17.584], [0.922, 6.431, 17.603], [-6.159, 5.685, 17.622], [-10.951, 6.074, 19.024], [-8.828, 9.468, 19.007], [-0.919, 0.677, 19.024], [1.163, 4.066, 19.032], [-3.424, 2.023, 19.081], [-1.362, 5.435, 19.079], [-5.93, 3.346, 19.064], [-3.842, 6.754, 19.081], [-8.458, 4.706, 19.029], [-6.327, 8.091, 19.051], [-9.061, 11.832, 20.409], [-11.128, 8.465, 20.412], [0.948, 6.428, 20.444], [-1.127, 3.051, 20.438], [-1.544, 7.792, 20.494], [-3.647, 4.383, 20.479], [-4.041, 9.128, 20.46], [-6.148, 5.713, 20.469], [-6.553, 10.465, 20.418], [-8.631, 7.084, 20.414], [-10.941, 6.073, 21.807], [-8.834, 9.454, 21.794], [-0.917, 0.664, 21.811], [1.154, 4.057, 21.812], [-3.424, 2.023, 21.87], [-1.36, 5.433, 21.881], [-5.93, 3.369, 21.891], [-3.848, 6.756, 21.875], [-8.434, 4.713, 21.841], [-6.331, 8.077, 21.856]]}, "structure_relaxed_in_r2scan": {"lattice_angstrom": [[4.17, 6.778, 0.0], [-12.511, 6.778, 0.0], [2.264, 2.936, 40.467]], "species": ["Pt", "Pt", "Pt", "Pt", "Pt", "Pt", "Pt", "Pt", "Pt", "Pt", "Nb", "Nb", "Nb", "Nb", "Nb", "Nb", "Nb", "Nb", "Nb", "Nb", "Pt", "Pt", "Pt", "Pt", "Pt", "Pt", "Pt", "Pt", "Pt", "Pt", "S", "S", "S", "S", "Cd", "Cd", "Cd", "S", "Cd", "S", "Cd", "Cd", "S", "S", "Cd", "Cd", "Cd", "S", "S", "S", "S", "Cd", "S", "S", "Cd", "Cd", "Cd", "S", "Cd", "S", "Cd", "S", "Cd", "S", "Cd", "S", "Cd", "S", "Cd", "S", "Cd", "S", "Cd", "S", "Cd", "S", "Cd", "S", "Cd", "S", "Cd", "S", "Cd", "S", "Cd", "S", "Cd", "S", "Cd", "S", "Cd", "S", "Cd", "S", "Cd", "S", "Cd", "S", "Cd", "S", "Cd", "S", "Cd", "S", "Cd", "S", "Cd", "S", "Cd", "S", "Cd", "S", "Cd", "S", "Cd", "S", "Cd", "S", "Cd", "S", "Cd", "S", "Cd", "S", "S", "S", "S", "Cd", "Cd", "S", "Cd", "Cd", "Cd", "Cd", "Cd", "S", "Cd", "S", "S", "S", "S", "S", "S", "Cd", "Cd", "S", "Cd", "Cd", "Cd", "Cd", "Cd", "S", "S", "S", "Pt", "S", "S", "Pt", "Pt", "Pt", "Pt", "Pt", "Pt", "Pt", "Pt", "Pt", "Nb", "Nb", "Nb", "Nb", "Nb", "Nb", "Nb", "Nb", "Nb", "Nb", "Pt", "Pt", "Pt", "Pt", "Pt", "Pt", "Pt", "Pt", "Pt", "Pt", "Pt", "Pt", "Pt", "Pt", "Pt", "Pt", "Pt", "Pt", "Pt", "Pt", "Nb", "Nb", "Nb", "Nb", "Nb", "Nb", "Nb", "Nb", "Nb", "Nb", "Pt", "Pt", "Pt", "Pt", "Pt", "Pt", "Pt", "Pt", "Pt", "Pt"], "cartesian_positions_angstrom": [[-6.748, 10.903, -17.238], [3.294, 5.536, -17.267], [-1.316, 3.502, -17.22], [1.165, 2.099, -17.262], [-8.825, 7.535, -17.234], [0.788, 6.891, -17.213], [-6.285, 6.207, -17.164], [-1.765, 8.214, -17.144], [-3.792, 4.884, -17.018], [-4.276, 9.531, -17.029], [-8.663, 5.194, -15.885], [-6.14, 3.814, -15.826], [-3.576, 2.45, -15.869], [0.996, 4.497, -15.909], [-9.042, 9.915, -15.911], [-11.165, 6.517, -15.851], [-1.416, 5.888, -15.709], [-1.052, 1.118, -15.828], [-6.596, 8.524, -15.68], [-4.011, 7.218, -15.585], [-6.762, 10.945, -14.496], [-1.323, 3.47, -14.478], [3.172, 5.39, -14.487], [1.283, 2.242, -14.489], [-8.885, 7.551, -14.441], [0.846, 6.88, -14.406], [-6.567, 6.015, -14.381], [-1.454, 8.429, -14.322], [-4.104, 4.441, -14.167], [-4.02, 10.014, -14.155], [-2.645, 6.392, -13.68], [-5.337, 8.003, -13.628], [-10.795, 6.362, -13.436], [-1.426, 1.284, -13.404], [0.828, 4.491, -12.944], [-8.827, 9.81, -12.891], [-8.247, 6.716, -11.845], [-4.171, 10.866, -11.839], [-0.075, 7.246, -11.769], [-4.226, 4.165, -11.728], [-0.034, 0.098, -11.244], [-4.207, 6.687, -11.24], [-8.387, 11.104, -10.832], [0.019, 4.641, -10.658], [-6.335, 3.438, -10.42], [-2.154, 3.437, -10.312], [-6.098, 10.111, -10.295], [-6.356, 7.554, -10.25], [-10.326, 7.632, -10.238], [-2.116, 7.678, -10.244], [1.976, 7.699, -10.155], [2.008, 3.326, -9.77], [-6.27, 4.221, -7.967], [-6.158, 10.973, -7.861], [-10.415, 6.753, -7.848], [2.025, 6.799, -7.792], [-2.067, 6.774, -7.845], [-2.177, 4.235, -7.829], [-6.283, 6.772, -7.815], [2.084, 4.277, -7.466], [-4.239, 3.419, -6.631], [-0.05, 7.649, -6.592], [-0.121, 3.364, -6.602], [0.001, 0.818, -6.64], [-4.107, 10.153, -6.618], [-4.177, 7.6, -6.637], [-8.222, 10.158, -6.608], [-8.345, 7.61, -6.613], [0.0, 6.781, -4.214], [0.0, 4.226, -4.214], [0.0, 0.003, -4.214], [-8.341, 11.004, -4.214], [-4.17, 6.781, -4.214], [-4.17, 4.226, -4.214], [-8.341, 6.781, -4.214], [-4.17, 11.004, -4.214], [-2.085, 3.392, -3.01], [2.085, 7.615, -3.01], [2.085, 3.392, -3.01], [-10.426, 7.615, -3.01], [-6.256, 3.392, -3.01], [-2.085, 7.615, -3.01], [-6.256, 10.169, -3.01], [-6.256, 7.615, -3.01], [2.085, 6.781, -0.602], [2.085, 4.226, -0.602], [-10.426, 6.781, -0.602], [-6.256, 11.004, -0.602], [-2.085, 6.781, -0.602], [-2.085, 4.226, -0.602], [-6.256, 6.781, -0.602], [-6.256, 4.226, -0.602], [0.0, 3.392, 0.602], [0.0, 0.837, 0.602], [-8.341, 10.169, 0.602], [-8.341, 7.615, 0.602], [-4.17, 3.392, 0.602], [0.0, 7.615, 0.602], [-4.17, 10.169, 0.602], [-4.17, 7.615, 0.602], [0.0, 0.003, 3.01], [-8.341, 11.004, 3.01], [-8.341, 6.781, 3.01], [-4.17, 11.004, 3.01], [0.0, 6.781, 3.01], [0.0, 4.226, 3.01], [-4.17, 6.781, 3.01], [-4.17, 4.226, 3.01], [2.085, 3.392, 4.214], [-10.426, 7.615, 4.214], [-6.256, 10.169, 4.214], [-6.256, 7.615, 4.214], [-2.085, 3.392, 4.214], [2.085, 7.615, 4.214], [-6.256, 3.392, 4.214], [-2.085, 7.615, 4.214], [-10.397, 6.746, 6.584], [-6.271, 10.984, 6.63], [-6.246, 6.708, 6.577], [-6.208, 4.171, 6.674], [2.015, 6.748, 6.604], [2.066, 4.196, 6.667], [-1.995, 6.718, 6.567], [-2.108, 4.18, 6.656], [-0.01, 0.859, 7.619], [-4.115, 7.628, 7.598], [-8.314, 7.596, 7.732], [-4.182, 10.168, 7.826], [-8.337, 10.14, 7.867], [-0.023, 7.555, 7.902], [-4.136, 3.325, 7.962], [-0.031, 3.4, 7.917], [-3.999, 6.741, 9.902], [4.105, 6.686, 9.923], [-8.253, 6.689, 10.11], [-4.235, 10.959, 10.245], [-0.071, 6.679, 10.356], [-8.323, 10.951, 10.312], [-0.126, 4.152, 10.361], [-4.127, 4.232, 10.398], [-6.12, 7.741, 10.954], [2.091, 7.809, 10.994], [-10.448, 7.522, 11.07], [2.038, 3.288, 11.297], [-2.116, 10.104, 11.355], [-2.176, 7.577, 11.483], [-6.226, 10.214, 11.785], [-2.192, 3.515, 12.014], [-4.891, 6.991, 12.959], [-10.794, 6.115, 13.111], [-1.156, 0.762, 13.253], [-0.688, 5.32, 13.737], [-7.197, 3.988, 13.754], [-10.265, 10.302, 13.944], [-2.402, 6.911, 14.017], [-7.504, 8.667, 13.989], [-0.401, 9.004, 14.162], [-6.383, 10.653, 14.701], [-3.632, 4.442, 14.713], [-1.198, 3.095, 14.774], [-8.844, 12.099, 14.779], [-4.156, 8.955, 14.827], [-11.343, 8.294, 14.824], [-8.777, 6.87, 14.883], [1.015, 6.478, 14.908], [-6.154, 5.738, 14.948], [-8.88, 9.47, 15.979], [-5.889, 3.222, 16.015], [1.15, 4.091, 16.118], [-1.397, 5.472, 16.211], [-6.397, 8.112, 16.162], [-8.391, 4.626, 16.213], [-3.354, 2.048, 16.254], [-3.911, 6.732, 16.277], [-0.951, 0.725, 16.274], [-10.92, 6.067, 16.272], [-1.554, 7.784, 17.555], [-6.562, 10.443, 17.539], [-9.098, 11.812, 17.543], [-1.108, 3.109, 17.59], [-11.101, 8.491, 17.578], [-3.655, 4.366, 17.599], [-4.019, 9.098, 17.608], [-8.612, 7.082, 17.609], [0.896, 6.444, 17.628], [-6.142, 5.693, 17.65], [-10.951, 6.062, 18.997], [-8.834, 9.462, 19.001], [-0.925, 0.675, 19.009], [1.165, 4.066, 19.024], [-3.432, 2.028, 19.08], [-1.367, 5.426, 19.081], [-5.935, 3.346, 19.077], [-3.836, 6.744, 19.077], [-8.456, 4.69, 19.028], [-6.322, 8.093, 19.05], [-9.055, 11.828, 20.39], [-11.131, 8.46, 20.387], [0.944, 6.438, 20.432], [-1.128, 3.046, 20.431], [-1.553, 7.791, 20.493], [-3.657, 4.378, 20.47], [-4.047, 9.125, 20.463], [-6.157, 5.721, 20.463], [-6.553, 10.464, 20.407], [-8.63, 7.071, 20.402], [-10.944, 6.071, 21.782], [-8.843, 9.447, 21.76], [-0.914, 0.661, 21.79], [1.159, 4.061, 21.775], [-3.426, 2.026, 21.863], [-1.371, 5.439, 21.87], [-5.93, 3.368, 21.875], [-3.856, 6.752, 21.88], [-8.438, 4.705, 21.831], [-6.33, 8.07, 21.847]]}}, {"contact_face": "(001)", "contact_strains_percent": [3.2, -1.7], "area_angstrom2": 113.1, "formula": "Cd63Nb30Pt59S66", "electron_barrier_eV": 0.35, "hole_barrier_eV": 1.81, "interface_energy_J_per_m2": 1.34, "k_mesh": [4, 2, 1], "largest_force_eV_per_angstrom": 0.083, "relaxation_settled": true, "thickest_mixed_layer_angstrom": 0.0, "contact_atoms": 89, "contact_atoms_over_3.6_angstrom_from_the_semiconductors": 50, "structure_from_the_learned_potential": {"lattice_angstrom": [[-8.341, 0.0, 0.0], [-4.17, -13.555, 0.0], [0.34, -6.35, 41.368]], "species": ["Pt", "Pt", "Pt", "Pt", "Pt", "Pt", "Pt", "Pt", "Pt", "Pt", "Nb", "Nb", "Nb", "Nb", "Nb", "Nb", "Nb", "Nb", "Nb", "Nb", "Pt", "Pt", "Pt", "Pt", "Pt", "Pt", "Pt", "Pt", "Pt", "S", "S", "S", "S", "S", "Cd", "Cd", "Cd", "Cd", "Cd", "Cd", "S", "Cd", "S", "S", "Cd", "S", "S", "S", "S", "S", "Cd", "Cd", "Cd", "Cd", "Cd", "Cd", "Cd", "Cd", "S", "S", "S", "S", "Cd", "S", "Cd", "S", "Cd", "S", "Cd", "S", "Cd", "S", "Cd", "S", "Cd", "S", "Cd", "S", "Cd", "S", "Cd", "S", "Cd", "S", "Cd", "S", "Cd", "S", "Cd", "S", "Cd", "S", "Cd", "S", "Cd", "S", "Cd", "S", "Cd", "S", "Cd", "S", "Cd", "S", "Cd", "S", "Cd", "S", "Cd", "S", "Cd", "S", "Cd", "S", "Cd", "S", "Cd", "S", "Cd", "S", "Cd", "S", "Cd", "S", "Cd", "S", "S", "S", "S", "Cd", "Cd", "Cd", "Cd", "S", "Cd", "Cd", "Cd", "S", "S", "S", "S", "Cd", "S", "S", "Cd", "Cd", "Cd", "Cd", "S", "S", "Cd", "Cd", "Cd", "S", "S", "S", "S", "S", "Pt", "Pt", "Pt", "Pt", "Pt", "Pt", "Pt", "Pt", "Pt", "Pt", "Nb", "Nb", "Nb", "Nb", "Nb", "Nb", "Nb", "Nb", "Nb", "Nb", "Pt", "Pt", "Pt", "Pt", "Pt", "Pt", "Pt", "Pt", "Pt", "Pt", "Pt", "Pt", "Pt", "Pt", "Pt", "Pt", "Pt", "Pt", "Pt", "Pt", "Nb", "Nb", "Nb", "Nb", "Nb", "Nb", "Nb", "Nb", "Nb", "Nb", "Pt", "Pt", "Pt", "Pt", "Pt", "Pt", "Pt", "Pt", "Pt", "Pt"], "cartesian_positions_angstrom": [[-1.849, -1.834, -17.839], [-7.711, -9.955, -17.814], [-5.604, -3.219, -17.826], [-9.322, -4.579, -17.82], [-6.85, -12.694, -17.809], [-6.451, -0.507, -17.802], [-11.486, -11.334, -17.8], [-8.477, -7.269, -17.712], [-3.984, -8.61, -17.699], [-4.786, -5.917, -17.688], [-2.44, -6.565, -16.544], [-3.267, -3.809, -16.491], [-5.433, -10.695, -16.474], [-9.138, -12.007, -16.466], [-7.923, -2.558, -16.475], [-10.089, -9.316, -16.363], [-4.564, -13.423, -16.372], [-4.175, -1.136, -16.381], [-7.048, -5.213, -16.305], [-6.208, -7.892, -16.282], [-7.822, -10.017, -15.086], [-11.351, -11.497, -15.078], [-5.537, -3.271, -15.045], [-6.879, -12.734, -15.035], [-1.877, -1.908, -15.031], [-6.465, -0.691, -15.004], [-9.462, -4.54, -15.009], [-8.704, -7.247, -14.793], [-4.302, -5.756, -14.732], [-5.634, -9.411, -14.434], [-2.607, -7.804, -14.424], [-6.586, -6.398, -14.21], [-4.668, -12.887, -13.868], [-4.433, -0.238, -13.715], [-7.861, -2.783, -13.54], [-3.258, -3.626, -13.313], [-9.308, -11.247, -13.214], [-3.608, -10.083, -12.958], [-8.436, -6.961, -11.946], [-4.216, -6.46, -11.884], [-8.425, -9.552, -11.479], [-4.209, -13.601, -11.333], [-8.278, -2.548, -11.132], [-4.108, -2.806, -11.102], [-4.166, -0.316, -11.073], [-4.178, -9.003, -10.888], [-2.038, -6.073, -10.47], [-6.388, -6.126, -10.472], [-10.442, -12.682, -10.268], [-6.282, -12.726, -10.202], [-6.336, -10.157, -10.204], [-6.266, -3.657, -10.056], [-1.959, -3.599, -9.994], [-10.368, -10.08, -9.953], [-2.088, -6.758, -7.956], [-6.268, -6.814, -7.976], [-10.459, -13.59, -7.839], [-6.242, -13.592, -7.78], [-6.227, -2.59, -7.767], [-6.298, -9.366, -7.794], [-2.044, -2.592, -7.703], [-10.413, -9.297, -7.616], [-4.222, -10.165, -6.596], [-4.166, -12.724, -6.63], [-8.316, -10.228, -6.556], [-8.362, -12.772, -6.648], [-8.286, -3.46, -6.559], [-8.335, -5.997, -6.688], [-4.155, -3.453, -6.573], [-4.189, -6.001, -6.704], [-8.341, -6.774, -4.214], [-8.341, -9.329, -4.214], [-4.17, -6.774, -4.214], [-4.17, -9.329, -4.214], [-8.341, -13.552, -4.214], [-4.17, -2.551, -4.214], [-4.17, -13.552, -4.214], [-8.341, -2.551, -4.214], [-10.426, -10.163, -3.01], [-10.426, -12.718, -3.01], [-6.256, -10.163, -3.01], [-6.256, -12.718, -3.01], [-6.256, -3.386, -3.01], [-6.256, -5.94, -3.01], [-2.085, -3.386, -3.01], [-2.085, -5.94, -3.01], [-6.256, -6.774, -0.602], [-6.256, -9.329, -0.602], [-2.085, -6.774, -0.602], [-10.426, -9.329, -0.602], [-6.256, -13.552, -0.602], [-2.085, -2.551, -0.602], [-10.426, -13.552, -0.602], [-6.256, -2.551, -0.602], [-8.341, -10.163, 0.602], [-8.341, -12.718, 0.602], [-4.17, -10.163, 0.602], [-4.17, -12.718, 0.602], [-4.17, -3.386, 0.602], [-4.17, -5.94, 0.602], [-8.341, -3.386, 0.602], [-8.341, -5.94, 0.602], [-4.17, -6.774, 3.01], [-4.17, -9.329, 3.01], [-8.341, -6.774, 3.01], [-8.341, -9.329, 3.01], [-4.17, -13.552, 3.01], [-8.341, -2.551, 3.01], [-8.341, -13.552, 3.01], [-4.17, -2.551, 3.01], [-6.256, -10.163, 4.214], [-6.256, -12.718, 4.214], [-10.426, -10.163, 4.214], [-10.426, -12.718, 4.214], [-2.085, -3.386, 4.214], [-2.085, -5.94, 4.214], [-6.256, -3.386, 4.214], [-6.256, -5.94, 4.214], [-2.163, -6.782, 6.606], [-10.481, -9.339, 6.643], [-6.188, -6.787, 6.604], [-6.303, -9.341, 6.641], [-10.412, -13.578, 6.578], [-6.183, -2.573, 6.635], [-6.255, -13.584, 6.581], [-2.061, -2.581, 6.648], [-8.345, -5.931, 7.65], [-4.162, -12.694, 7.715], [-8.334, -12.736, 7.761], [-4.127, -3.457, 7.849], [-8.28, -3.39, 7.791], [-8.396, -10.181, 7.821], [-4.226, -10.134, 7.859], [-4.178, -6.004, 7.969], [-8.355, -6.786, 9.972], [-8.285, -0.04, 10.05], [-4.151, -0.108, 10.102], [-8.168, -2.574, 10.224], [-8.471, -9.346, 10.248], [-4.056, -2.642, 10.301], [-4.339, -9.332, 10.31], [-4.212, -6.77, 10.47], [-6.223, -12.768, 11.199], [-10.391, -12.691, 11.206], [-1.908, -3.565, 11.265], [-10.561, -10.149, 11.419], [-6.417, -10.233, 11.437], [-6.145, -3.546, 11.45], [-1.947, -6.05, 11.462], [-6.449, -6.029, 11.493], [-8.396, -6.239, 13.391], [-1.823, -0.222, 13.43], [-10.462, -13.114, 13.621], [-1.07, -2.858, 13.796], [-5.361, -2.706, 13.929], [-7.283, -9.905, 13.947], [-3.038, -9.614, 13.938], [-4.218, -6.152, 14.228], [-7.835, -1.41, 15.055], [-3.144, -2.73, 15.061], [-9.093, -11.009, 15.069], [-5.22, -9.564, 15.074], [-7.013, -4.15, 15.082], [-9.791, -8.168, 15.08], [-6.289, -6.886, 15.122], [-8.12, -13.576, 15.146], [-4.461, -12.314, 15.148], [-2.155, -5.433, 15.136], [-4.67, -4.818, 16.367], [-3.782, -7.47, 16.377], [-5.494, -2.092, 16.393], [-7.556, -8.905, 16.418], [-11.3, -10.225, 16.437], [-6.754, -11.548, 16.441], [-9.244, -3.433, 16.472], [-1.716, -0.708, 16.543], [-10.506, -12.956, 16.568], [-8.389, -6.174, 16.566], [-3.22, -2.772, 17.835], [-5.254, -9.534, 17.837], [-7.773, -1.426, 17.87], [-6.92, -4.12, 17.858], [-9.87, -8.199, 17.858], [-9.022, -10.903, 17.866], [-6.065, -6.839, 17.874], [-2.381, -5.471, 17.881], [-4.039, -0.071, 17.908], [-4.434, -12.234, 17.907], [-6.73, -11.578, 19.299], [-11.313, -10.224, 19.322], [-7.552, -8.86, 19.29], [-1.73, -0.742, 19.322], [-10.489, -12.937, 19.34], [-4.651, -4.802, 19.324], [-9.25, -3.452, 19.297], [-5.486, -2.09, 19.337], [-3.803, -7.513, 19.32], [-8.396, -6.155, 19.316], [-4.443, -12.259, 20.733], [-9.01, -10.903, 20.698], [-5.265, -9.551, 20.694], [-7.782, -1.422, 20.715], [-4.014, -0.062, 20.74], [-2.356, -5.482, 20.714], [-6.942, -4.118, 20.701], [-3.203, -2.766, 20.712], [-9.855, -8.193, 20.696], [-6.098, -6.833, 20.714], [-6.713, -11.594, 22.11], [-11.308, -10.246, 22.112], [-7.557, -8.872, 22.086], [-1.717, -0.733, 22.122], [-10.488, -12.951, 22.112], [-4.651, -4.796, 22.128], [-9.244, -3.433, 22.091], [-5.508, -2.082, 22.153], [-3.813, -7.521, 22.119], [-8.389, -6.153, 22.102]]}, "structure_relaxed_in_r2scan": {"lattice_angstrom": [[-8.341, 0.0, 0.0], [-4.17, -13.555, 0.0], [0.34, -6.32, 41.419]], "species": ["Pt", "Pt", "Pt", "Pt", "Pt", "Pt", "Pt", "Pt", "Pt", "Pt", "Nb", "Nb", "Nb", "Nb", "Nb", "Nb", "Nb", "Nb", "Nb", "Nb", "Pt", "Pt", "Pt", "Pt", "Pt", "Pt", "Pt", "Pt", "Pt", "S", "S", "S", "S", "S", "Cd", "Cd", "Cd", "Cd", "Cd", "Cd", "S", "Cd", "S", "S", "Cd", "S", "S", "S", "S", "S", "Cd", "Cd", "Cd", "Cd", "Cd", "Cd", "Cd", "Cd", "S", "S", "S", "S", "Cd", "S", "Cd", "S", "Cd", "S", "Cd", "S", "Cd", "S", "Cd", "S", "Cd", "S", "Cd", "S", "Cd", "S", "Cd", "S", "Cd", "S", "Cd", "S", "Cd", "S", "Cd", "S", "Cd", "S", "Cd", "S", "Cd", "S", "Cd", "S", "Cd", "S", "Cd", "S", "Cd", "S", "Cd", "S", "Cd", "S", "Cd", "S", "Cd", "S", "Cd", "S", "Cd", "S", "Cd", "S", "Cd", "S", "Cd", "S", "Cd", "S", "Cd", "S", "S", "S", "S", "Cd", "Cd", "Cd", "Cd", "S", "Cd", "Cd", "Cd", "S", "S", "S", "S", "Cd", "S", "S", "Cd", "Cd", "Cd", "Cd", "S", "S", "Cd", "Cd", "Cd", "S", "S", "S", "S", "S", "Pt", "Pt", "Pt", "Pt", "Pt", "Pt", "Pt", "Pt", "Pt", "Pt", "Nb", "Nb", "Nb", "Nb", "Nb", "Nb", "Nb", "Nb", "Nb", "Nb", "Pt", "Pt", "Pt", "Pt", "Pt", "Pt", "Pt", "Pt", "Pt", "Pt", "Pt", "Pt", "Pt", "Pt", "Pt", "Pt", "Pt", "Pt", "Pt", "Pt", "Nb", "Nb", "Nb", "Nb", "Nb", "Nb", "Nb", "Nb", "Nb", "Nb", "Pt", "Pt", "Pt", "Pt", "Pt", "Pt", "Pt", "Pt", "Pt", "Pt"], "cartesian_positions_angstrom": [[-1.833, -1.885, -17.914], [-7.705, -10.013, -17.868], [-5.599, -3.28, -17.894], [-9.312, -4.628, -17.883], [-6.838, -12.722, -17.841], [-6.447, -0.554, -17.85], [-11.473, -11.358, -17.81], [-8.496, -7.335, -17.758], [-3.985, -8.659, -17.747], [-4.795, -5.998, -17.719], [-2.449, -6.582, -16.573], [-3.267, -3.889, -16.533], [-5.398, -10.739, -16.494], [-9.143, -12.027, -16.516], [-7.898, -2.59, -16.533], [-10.09, -9.33, -16.358], [-4.549, -13.498, -16.409], [-4.16, -1.244, -16.527], [-7.058, -5.219, -16.387], [-6.252, -7.946, -16.377], [-7.834, -10.061, -15.159], [-11.371, -11.509, -15.08], [-5.533, -3.278, -15.125], [-6.917, -12.814, -15.103], [-1.887, -1.935, -15.147], [-6.339, -0.645, -15.072], [-9.441, -4.564, -15.067], [-8.722, -7.239, -14.797], [-4.244, -5.737, -14.678], [-5.681, -9.43, -14.472], [-2.634, -7.721, -14.379], [-6.549, -6.437, -14.343], [-4.659, -12.936, -13.909], [-4.515, 0.022, -13.623], [-7.83, -2.827, -13.598], [-3.36, -3.456, -13.387], [-9.334, -11.06, -13.197], [-3.621, -9.956, -13.043], [-8.467, -6.952, -12.0], [-4.227, -6.369, -11.869], [-8.443, -9.496, -11.372], [-4.205, -13.54, -11.368], [-8.242, -2.495, -11.172], [-4.058, -2.736, -11.07], [-4.185, -0.236, -11.088], [-4.186, -8.98, -10.907], [-2.035, -6.036, -10.449], [-6.417, -6.078, -10.48], [-10.472, -12.662, -10.201], [-6.274, -12.702, -10.184], [-6.319, -10.144, -10.198], [-6.235, -3.603, -10.092], [-1.902, -3.559, -10.027], [-10.43, -10.082, -9.937], [-2.087, -6.745, -7.964], [-6.271, -6.793, -8.004], [-10.461, -13.601, -7.811], [-6.237, -13.593, -7.786], [-6.222, -2.59, -7.76], [-6.292, -9.34, -7.78], [-2.029, -2.584, -7.704], [-10.414, -9.278, -7.596], [-4.22, -10.162, -6.604], [-4.172, -12.714, -6.61], [-8.312, -10.222, -6.571], [-8.353, -12.764, -6.636], [-8.281, -3.464, -6.567], [-8.33, -5.993, -6.679], [-4.142, -3.452, -6.589], [-4.192, -5.993, -6.7], [-8.341, -6.774, -4.214], [-8.341, -9.329, -4.214], [-4.17, -6.774, -4.214], [-4.17, -9.329, -4.214], [-8.341, -13.552, -4.214], [-4.17, -2.551, -4.214], [-4.17, -13.552, -4.214], [-8.341, -2.551, -4.214], [-10.426, -10.163, -3.01], [-10.426, -12.718, -3.01], [-6.256, -10.163, -3.01], [-6.256, -12.718, -3.01], [-6.256, -3.386, -3.01], [-6.256, -5.94, -3.01], [-2.085, -3.386, -3.01], [-2.085, -5.94, -3.01], [-6.256, -6.774, -0.602], [-6.256, -9.329, -0.602], [-2.085, -6.774, -0.602], [-10.426, -9.329, -0.602], [-6.256, -13.552, -0.602], [-2.085, -2.551, -0.602], [-10.426, -13.552, -0.602], [-6.256, -2.551, -0.602], [-8.341, -10.163, 0.602], [-8.341, -12.718, 0.602], [-4.17, -10.163, 0.602], [-4.17, -12.718, 0.602], [-4.17, -3.386, 0.602], [-4.17, -5.94, 0.602], [-8.341, -3.386, 0.602], [-8.341, -5.94, 0.602], [-4.17, -6.774, 3.01], [-4.17, -9.329, 3.01], [-8.341, -6.774, 3.01], [-8.341, -9.329, 3.01], [-4.17, -13.552, 3.01], [-8.341, -2.551, 3.01], [-8.341, -13.552, 3.01], [-4.17, -2.551, 3.01], [-6.256, -10.163, 4.214], [-6.256, -12.718, 4.214], [-10.426, -10.163, 4.214], [-10.426, -12.718, 4.214], [-2.085, -3.386, 4.214], [-2.085, -5.94, 4.214], [-6.256, -3.386, 4.214], [-6.256, -5.94, 4.214], [-2.163, -6.781, 6.617], [-10.493, -9.33, 6.623], [-6.192, -6.79, 6.616], [-6.305, -9.338, 6.631], [-10.416, -13.574, 6.587], [-6.174, -2.562, 6.614], [-6.256, -13.572, 6.599], [-2.062, -2.567, 6.636], [-8.346, -5.913, 7.638], [-4.159, -12.688, 7.716], [-8.344, -12.722, 7.751], [-4.127, -3.44, 7.858], [-8.275, -3.377, 7.775], [-8.408, -10.174, 7.817], [-4.228, -10.134, 7.869], [-4.179, -5.985, 7.956], [-8.367, -6.744, 9.981], [-8.288, -0.034, 10.074], [-4.178, -0.073, 10.122], [-8.135, -2.556, 10.18], [-8.52, -9.291, 10.201], [-4.068, -2.606, 10.284], [-4.328, -9.282, 10.286], [-4.194, -6.732, 10.478], [-6.232, -12.647, 11.086], [-10.412, -12.662, 11.232], [-1.896, -3.465, 11.302], [-10.57, -10.111, 11.466], [-6.438, -10.122, 11.415], [-6.144, -3.506, 11.496], [-1.947, -5.966, 11.46], [-6.446, -6.01, 11.482], [-8.384, -6.206, 13.416], [-1.99, 0.117, 13.418], [-10.447, -13.093, 13.677], [-1.241, -2.451, 13.617], [-5.388, -2.82, 13.975], [-7.336, -9.697, 13.826], [-3.049, -9.606, 13.942], [-4.196, -6.183, 14.273], [-7.856, -1.492, 15.117], [-3.09, -2.758, 15.132], [-8.954, -10.955, 15.11], [-5.293, -9.637, 15.112], [-7.047, -4.191, 15.15], [-9.778, -8.205, 15.119], [-6.272, -6.928, 15.165], [-8.142, -13.61, 15.223], [-4.449, -12.345, 15.208], [-2.119, -5.426, 15.162], [-4.657, -4.856, 16.389], [-3.772, -7.513, 16.395], [-5.485, -2.102, 16.414], [-7.542, -8.898, 16.493], [-11.287, -10.289, 16.406], [-6.742, -11.649, 16.541], [-9.241, -3.483, 16.575], [-1.689, -0.732, 16.585], [-10.479, -12.982, 16.604], [-8.386, -6.195, 16.623], [-3.225, -2.816, 17.872], [-5.225, -9.557, 17.851], [-7.744, -1.441, 17.921], [-6.895, -4.142, 17.908], [-9.877, -8.231, 17.882], [-9.02, -10.936, 17.892], [-6.058, -6.856, 17.909], [-2.384, -5.517, 17.914], [-4.018, -0.102, 17.963], [-4.427, -12.279, 17.961], [-6.723, -11.605, 19.327], [-11.302, -10.258, 19.335], [-7.543, -8.891, 19.294], [-1.725, -0.776, 19.344], [-10.472, -12.959, 19.377], [-4.639, -4.828, 19.358], [-9.245, -3.471, 19.322], [-5.468, -2.113, 19.38], [-3.798, -7.544, 19.343], [-8.39, -6.172, 19.34], [-4.436, -12.292, 20.747], [-9.003, -10.909, 20.722], [-5.257, -9.572, 20.695], [-7.772, -1.447, 20.736], [-4.008, -0.078, 20.772], [-2.352, -5.519, 20.732], [-6.928, -4.134, 20.731], [-3.192, -2.792, 20.749], [-9.844, -8.22, 20.712], [-6.09, -6.847, 20.723], [-6.698, -11.621, 22.124], [-11.312, -10.273, 22.12], [-7.54, -8.888, 22.084], [-1.713, -0.751, 22.138], [-10.489, -12.964, 22.141], [-4.647, -4.82, 22.155], [-9.23, -3.455, 22.12], [-5.504, -2.097, 22.184], [-3.81, -7.54, 22.132], [-8.381, -6.17, 22.121]]}}, {"contact_face": "(001)", "contact_strains_percent": [5.1, -3.5], "area_angstrom2": 113.1, "formula": "Cd64Nb30Pt60S64", "electron_barrier_eV": 0.06, "hole_barrier_eV": 2.1, "interface_energy_J_per_m2": 1.22, "rough_electron_barriers_at_the_semiconductors_upper_and_lower_faces_from_the_field_in_its_middle_eV": [0.11, 0.01], "k_mesh": [4, 2, 1], "largest_force_eV_per_angstrom": 0.046, "relaxation_settled": true, "thickest_mixed_layer_angstrom": 0.0, "contact_atoms": 90, "contact_atoms_over_3.6_angstrom_from_the_semiconductors": 50, "structure_from_the_learned_potential": {"lattice_angstrom": [[8.341, 0.0, 0.0], [0.0, 13.555, 0.0], [2.084, 1.756, 41.532]], "species": ["Pt", "Pt", "Pt", "Pt", "Pt", "Pt", "Pt", "Pt", "Pt", "Pt", "Nb", "Nb", "Nb", "Nb", "Nb", "Nb", "Nb", "Nb", "Nb", "Nb", "Pt", "Pt", "Pt", "Pt", "Pt", "Pt", "Pt", "Pt", "Pt", "Pt", "S", "S", "S", "S", "Cd", "Cd", "Cd", "Cd", "Cd", "Cd", "Cd", "S", "Cd", "S", "S", "S", "S", "S", "S", "S", "Cd", "Cd", "Cd", "Cd", "Cd", "Cd", "Cd", "Cd", "S", "S", "S", "S", "Cd", "S", "Cd", "S", "Cd", "S", "Cd", "S", "Cd", "S", "Cd", "S", "Cd", "S", "Cd", "S", "Cd", "S", "Cd", "S", "Cd", "S", "Cd", "S", "Cd", "S", "Cd", "S", "Cd", "S", "Cd", "S", "Cd", "S", "Cd", "S", "Cd", "S", "Cd", "S", "Cd", "S", "Cd", "S", "Cd", "S", "Cd", "S", "Cd", "S", "Cd", "S", "Cd", "S", "Cd", "S", "Cd", "S", "Cd", "S", "Cd", "S", "Cd", "S", "S", "S", "S", "S", "Cd", "Cd", "Cd", "Cd", "Cd", "Cd", "Cd", "Cd", "S", "S", "S", "S", "S", "S", "S", "S", "Cd", "Cd", "Cd", "Cd", "Cd", "Cd", "Cd", "Cd", "S", "S", "S", "S", "Pt", "Pt", "Pt", "Pt", "Pt", "Pt", "Pt", "Pt", "Pt", "Pt", "Nb", "Nb", "Nb", "Nb", "Nb", "Nb", "Nb", "Nb", "Nb", "Nb", "Pt", "Pt", "Pt", "Pt", "Pt", "Pt", "Pt", "Pt", "Pt", "Pt", "Pt", "Pt", "Pt", "Pt", "Pt", "Pt", "Pt", "Pt", "Pt", "Pt", "Nb", "Nb", "Nb", "Nb", "Nb", "Nb", "Nb", "Nb", "Nb", "Nb", "Pt", "Pt", "Pt", "Pt", "Pt", "Pt", "Pt", "Pt", "Pt", "Pt"], "cartesian_positions_angstrom": [[6.272, 11.133, -17.997], [2.089, 11.134, -17.997], [2.087, 2.993, -17.996], [6.274, 2.992, -17.995], [6.281, 0.287, -17.952], [2.082, 0.287, -17.952], [6.273, 5.716, -17.915], [2.088, 5.716, -17.916], [6.261, 8.416, -17.908], [2.099, 8.416, -17.91], [4.18, 4.351, -16.632], [8.352, 9.797, -16.611], [4.18, 9.77, -16.593], [8.35, 4.336, -16.589], [4.181, 12.494, -16.602], [4.182, 1.65, -16.54], [8.352, 12.489, -16.487], [8.353, 1.604, -16.493], [8.351, 7.119, -16.475], [4.181, 7.008, -16.444], [2.085, 3.02, -15.262], [6.285, 3.02, -15.26], [6.222, 11.115, -15.25], [2.144, 11.114, -15.248], [6.176, 0.278, -15.208], [2.187, 0.277, -15.209], [2.055, 5.684, -15.132], [6.305, 5.684, -15.129], [6.238, 8.438, -15.127], [2.126, 8.438, -15.129], [8.352, 0.171, -14.168], [0.012, 6.542, -14.008], [4.182, 0.782, -13.991], [4.184, 7.632, -13.936], [4.183, 4.086, -13.748], [8.355, 9.93, -13.721], [4.188, 10.39, -13.592], [8.359, 3.577, -13.596], [8.332, 13.413, -11.509], [4.164, -0.02, -11.491], [4.165, 6.731, -11.438], [8.334, 10.869, -11.405], [8.332, 6.665, -11.353], [4.164, 4.196, -11.278], [4.164, 11.008, -11.22], [-0.006, 4.127, -11.195], [2.052, 0.754, -10.328], [6.275, 0.755, -10.326], [2.079, 7.575, -10.281], [6.249, 7.576, -10.277], [6.277, 10.124, -10.127], [2.049, 10.123, -10.128], [6.223, 3.293, -10.113], [2.104, 3.292, -10.112], [2.073, -0.025, -7.856], [6.258, -0.024, -7.854], [2.087, 6.746, -7.834], [6.244, 6.745, -7.83], [6.263, 10.98, -7.768], [2.074, 10.979, -7.769], [2.092, 4.193, -7.764], [6.246, 4.192, -7.764], [4.168, 10.149, -6.586], [4.166, 7.594, -6.646], [4.169, 3.346, -6.569], [4.166, 0.796, -6.664], [-0.002, 10.128, -6.573], [-0.004, 7.577, -6.651], [-0.001, 3.363, -6.582], [-0.004, 0.81, -6.654], [0.0, 0.003, -4.214], [0.0, 11.004, -4.214], [0.0, 6.781, -4.214], [0.0, 4.226, -4.214], [4.17, 0.003, -4.214], [4.17, 11.004, -4.214], [4.17, 6.781, -4.214], [4.17, 4.226, -4.214], [6.256, 10.169, -3.01], [6.256, 7.615, -3.01], [6.256, 3.392, -3.01], [6.256, 0.837, -3.01], [2.085, 10.169, -3.01], [2.085, 7.615, -3.01], [2.085, 3.392, -3.01], [2.085, 0.837, -3.01], [2.085, 0.003, -0.602], [2.085, 11.004, -0.602], [2.085, 6.781, -0.602], [2.085, 4.226, -0.602], [6.256, 0.003, -0.602], [6.256, 11.004, -0.602], [6.256, 6.781, -0.602], [6.256, 4.226, -0.602], [0.0, 10.169, 0.602], [0.0, 7.615, 0.602], [0.0, 3.392, 0.602], [0.0, 0.837, 0.602], [4.17, 10.169, 0.602], [4.17, 7.615, 0.602], [4.17, 3.392, 0.602], [4.17, 0.837, 0.602], [4.17, 0.003, 3.01], [4.17, 11.004, 3.01], [4.17, 6.781, 3.01], [4.17, 4.226, 3.01], [0.0, 0.003, 3.01], [0.0, 11.004, 3.01], [0.0, 6.781, 3.01], [0.0, 4.226, 3.01], [2.085, 10.169, 4.214], [2.085, 7.615, 4.214], [2.085, 3.392, 4.214], [2.085, 0.837, 4.214], [6.256, 10.169, 4.214], [6.256, 7.615, 4.214], [6.256, 3.392, 4.214], [6.256, 0.837, 4.214], [6.255, -0.033, 6.576], [6.257, 10.97, 6.662], [6.256, 6.753, 6.58], [6.257, 4.199, 6.646], [2.085, -0.026, 6.579], [2.087, 10.976, 6.654], [2.086, 6.745, 6.575], [2.087, 4.193, 6.649], [4.167, 7.595, 7.763], [0.004, 7.595, 7.762], [8.339, 0.81, 7.768], [4.172, 0.81, 7.768], [8.34, 3.365, 7.836], [4.174, 3.364, 7.836], [0.007, 10.145, 7.85], [4.167, 10.145, 7.851], [4.17, 6.708, 10.112], [0.006, 6.708, 10.112], [0.004, 13.495, 10.124], [4.168, 13.494, 10.124], [4.183, 4.17, 10.285], [8.336, 4.171, 10.285], [0.023, 10.952, 10.316], [4.152, 10.952, 10.317], [6.258, 7.602, 11.238], [2.086, 0.802, 11.265], [6.256, 0.77, 11.284], [2.088, 7.54, 11.299], [2.089, 3.332, 11.431], [6.258, 10.134, 11.448], [6.26, 3.297, 11.445], [2.087, 10.073, 11.477], [6.266, 6.917, 13.605], [2.094, 6.909, 13.689], [2.093, 0.429, 13.698], [6.263, 0.407, 13.722], [6.262, 4.121, 13.936], [2.092, 4.107, 13.94], [6.266, 10.713, 14.016], [2.094, 10.251, 14.176], [0.011, 4.751, 15.15], [4.176, 4.751, 15.15], [0.005, 1.992, 15.177], [4.176, 1.991, 15.177], [4.27, 10.162, 15.219], [8.257, 10.162, 15.219], [4.152, 12.912, 15.247], [0.032, 12.912, 15.247], [4.242, 7.454, 15.313], [8.288, 7.454, 15.314], [6.264, 3.412, 16.453], [2.094, 3.416, 16.46], [2.094, 8.824, 16.506], [2.093, 11.5, 16.501], [6.262, 11.545, 16.534], [2.093, 6.13, 16.623], [2.092, 0.686, 16.62], [6.264, 6.112, 16.632], [6.262, 0.706, 16.629], [6.264, 8.827, 16.652], [0.014, 4.75, 17.92], [4.175, 4.751, 17.92], [4.166, 10.182, 17.965], [0.024, 10.181, 17.965], [0.01, 2.055, 17.952], [4.178, 2.055, 17.952], [4.175, 12.888, 17.986], [0.012, 12.888, 17.985], [0.022, 7.471, 18.04], [4.166, 7.472, 18.039], [2.094, 8.832, 19.388], [6.264, 8.829, 19.401], [2.093, 11.535, 19.374], [6.264, 11.529, 19.379], [2.094, 0.698, 19.386], [6.264, 0.693, 19.389], [2.094, 3.405, 19.356], [6.264, 3.404, 19.352], [2.094, 6.105, 19.391], [6.264, 6.11, 19.376], [0.009, 10.177, 20.786], [4.179, 10.177, 20.786], [0.011, 12.888, 20.766], [4.177, 12.888, 20.766], [0.012, 2.051, 20.768], [4.177, 2.051, 20.768], [0.007, 4.751, 20.745], [4.181, 4.751, 20.745], [0.014, 7.471, 20.812], [4.174, 7.471, 20.812], [2.094, 8.824, 22.186], [6.265, 8.824, 22.198], [2.095, 11.523, 22.155], [6.265, 11.53, 22.174], [2.095, 0.692, 22.169], [6.266, 0.697, 22.171], [2.095, 3.398, 22.158], [6.265, 3.397, 22.157], [2.095, 6.114, 22.175], [6.265, 6.114, 22.151]]}, "structure_relaxed_in_r2scan": {"lattice_angstrom": [[8.341, 0.0, 0.0], [0.0, 13.555, 0.0], [2.085, 1.747, 41.538]], "species": ["Pt", "Pt", "Pt", "Pt", "Pt", "Pt", "Pt", "Pt", "Pt", "Pt", "Nb", "Nb", "Nb", "Nb", "Nb", "Nb", "Nb", "Nb", "Nb", "Nb", "Pt", "Pt", "Pt", "Pt", "Pt", "Pt", "Pt", "Pt", "Pt", "Pt", "S", "S", "S", "S", "Cd", "Cd", "Cd", "Cd", "Cd", "Cd", "Cd", "S", "Cd", "S", "S", "S", "S", "S", "S", "S", "Cd", "Cd", "Cd", "Cd", "Cd", "Cd", "Cd", "Cd", "S", "S", "S", "S", "Cd", "S", "Cd", "S", "Cd", "S", "Cd", "S", "Cd", "S", "Cd", "S", "Cd", "S", "Cd", "S", "Cd", "S", "Cd", "S", "Cd", "S", "Cd", "S", "Cd", "S", "Cd", "S", "Cd", "S", "Cd", "S", "Cd", "S", "Cd", "S", "Cd", "S", "Cd", "S", "Cd", "S", "Cd", "S", "Cd", "S", "Cd", "S", "Cd", "S", "Cd", "S", "Cd", "S", "Cd", "S", "Cd", "S", "Cd", "S", "Cd", "S", "Cd", "S", "S", "S", "S", "S", "Cd", "Cd", "Cd", "Cd", "Cd", "Cd", "Cd", "Cd", "S", "S", "S", "S", "S", "S", "S", "S", "Cd", "Cd", "Cd", "Cd", "Cd", "Cd", "Cd", "Cd", "S", "S", "S", "S", "Pt", "Pt", "Pt", "Pt", "Pt", "Pt", "Pt", "Pt", "Pt", "Pt", "Nb", "Nb", "Nb", "Nb", "Nb", "Nb", "Nb", "Nb", "Nb", "Nb", "Pt", "Pt", "Pt", "Pt", "Pt", "Pt", "Pt", "Pt", "Pt", "Pt", "Pt", "Pt", "Pt", "Pt", "Pt", "Pt", "Pt", "Pt", "Pt", "Pt", "Nb", "Nb", "Nb", "Nb", "Nb", "Nb", "Nb", "Nb", "Nb", "Nb", "Pt", "Pt", "Pt", "Pt", "Pt", "Pt", "Pt", "Pt", "Pt", "Pt"], "cartesian_positions_angstrom": [[6.261, 11.141, -18.0], [2.096, 11.141, -18.0], [2.083, 3.008, -18.024], [6.274, 3.008, -18.024], [6.268, 0.303, -17.973], [2.089, 0.303, -17.973], [6.272, 5.725, -17.945], [2.085, 5.726, -17.945], [6.254, 8.426, -17.938], [2.103, 8.426, -17.938], [4.179, 4.349, -16.654], [8.349, 9.819, -16.641], [4.179, 9.793, -16.626], [8.349, 4.345, -16.636], [4.178, 12.492, -16.598], [4.179, 1.678, -16.584], [8.349, 12.487, -16.512], [8.349, 1.645, -16.587], [8.349, 7.146, -16.527], [4.179, 7.005, -16.49], [2.075, 3.032, -15.304], [6.282, 3.032, -15.304], [6.234, 11.116, -15.28], [2.122, 11.117, -15.28], [6.206, 0.304, -15.246], [2.151, 0.304, -15.247], [2.041, 5.716, -15.171], [6.316, 5.715, -15.171], [6.23, 8.427, -15.158], [2.128, 8.427, -15.158], [8.349, 0.152, -14.116], [0.008, 6.562, -14.017], [4.178, 0.58, -13.976], [4.178, 7.682, -13.942], [4.179, 3.938, -13.739], [8.349, 10.115, -13.731], [4.179, 10.509, -13.615], [8.349, 3.55, -13.62], [8.341, 13.428, -11.528], [4.17, -0.01, -11.465], [4.17, 6.788, -11.476], [8.341, 10.884, -11.333], [8.34, 6.662, -11.387], [4.171, 4.245, -11.261], [4.171, 11.002, -11.187], [0.0, 4.128, -11.198], [2.056, 0.766, -10.293], [6.286, 0.766, -10.293], [2.078, 7.566, -10.267], [6.263, 7.566, -10.266], [6.275, 10.107, -10.125], [2.066, 10.108, -10.125], [6.225, 3.299, -10.128], [2.116, 3.299, -10.128], [2.078, -0.032, -7.855], [6.262, -0.032, -7.855], [2.092, 6.734, -7.838], [6.248, 6.734, -7.838], [6.264, 10.975, -7.753], [2.077, 10.975, -7.753], [2.093, 4.189, -7.758], [6.248, 4.188, -7.758], [4.17, 10.138, -6.595], [4.17, 7.588, -6.64], [4.17, 3.339, -6.581], [4.17, 0.794, -6.651], [-0.0, 10.118, -6.583], [-0.0, 7.572, -6.644], [0.0, 3.354, -6.594], [-0.0, 0.806, -6.64], [0.0, 0.003, -4.214], [0.0, 11.004, -4.214], [0.0, 6.781, -4.214], [0.0, 4.226, -4.214], [4.17, 0.003, -4.214], [4.17, 11.004, -4.214], [4.17, 6.781, -4.214], [4.17, 4.226, -4.214], [6.256, 10.169, -3.01], [6.256, 7.615, -3.01], [6.256, 3.392, -3.01], [6.256, 0.837, -3.01], [2.085, 10.169, -3.01], [2.085, 7.615, -3.01], [2.085, 3.392, -3.01], [2.085, 0.837, -3.01], [2.085, 0.003, -0.602], [2.085, 11.004, -0.602], [2.085, 6.781, -0.602], [2.085, 4.226, -0.602], [6.256, 0.003, -0.602], [6.256, 11.004, -0.602], [6.256, 6.781, -0.602], [6.256, 4.226, -0.602], [0.0, 10.169, 0.602], [0.0, 7.615, 0.602], [0.0, 3.392, 0.602], [0.0, 0.837, 0.602], [4.17, 10.169, 0.602], [4.17, 7.615, 0.602], [4.17, 3.392, 0.602], [4.17, 0.837, 0.602], [4.17, 0.003, 3.01], [4.17, 11.004, 3.01], [4.17, 6.781, 3.01], [4.17, 4.226, 3.01], [0.0, 0.003, 3.01], [0.0, 11.004, 3.01], [0.0, 6.781, 3.01], [0.0, 4.226, 3.01], [2.085, 10.169, 4.214], [2.085, 7.615, 4.214], [2.085, 3.392, 4.214], [2.085, 0.837, 4.214], [6.256, 10.169, 4.214], [6.256, 7.615, 4.214], [6.256, 3.392, 4.214], [6.256, 0.837, 4.214], [6.257, -0.036, 6.596], [6.257, 10.972, 6.649], [6.257, 6.751, 6.596], [6.257, 4.202, 6.633], [2.087, -0.029, 6.598], [2.087, 10.979, 6.639], [2.087, 6.744, 6.593], [2.087, 4.196, 6.636], [4.169, 7.604, 7.751], [0.004, 7.604, 7.751], [8.341, 0.809, 7.772], [4.174, 0.809, 7.772], [8.34, 3.356, 7.833], [4.175, 3.356, 7.833], [0.008, 10.152, 7.862], [4.166, 10.152, 7.862], [4.171, 6.729, 10.123], [0.006, 6.729, 10.123], [0.004, 13.509, 10.16], [4.172, 13.509, 10.16], [4.18, 4.194, 10.25], [8.338, 4.194, 10.25], [0.027, 10.971, 10.296], [4.15, 10.971, 10.296], [6.259, 7.617, 11.225], [2.088, 0.831, 11.279], [6.259, 0.824, 11.284], [2.088, 7.574, 11.267], [2.089, 3.367, 11.427], [6.259, 10.163, 11.459], [6.259, 3.362, 11.456], [2.089, 10.117, 11.535], [6.263, 6.995, 13.632], [2.093, 6.918, 13.675], [2.092, 0.463, 13.745], [6.263, 0.468, 13.756], [6.263, 4.151, 13.924], [2.092, 4.066, 13.93], [6.263, 10.594, 14.01], [2.093, 10.333, 14.13], [0.014, 4.722, 15.176], [4.172, 4.722, 15.176], [0.005, 2.002, 15.238], [4.18, 2.002, 15.238], [4.236, 10.174, 15.263], [8.29, 10.174, 15.263], [4.163, 12.904, 15.283], [0.022, 12.904, 15.283], [4.203, 7.442, 15.339], [8.323, 7.442, 15.338], [6.263, 3.388, 16.487], [2.093, 3.389, 16.498], [2.093, 8.814, 16.564], [2.093, 11.53, 16.552], [6.263, 11.548, 16.556], [2.093, 6.145, 16.637], [2.093, 0.676, 16.678], [6.263, 6.13, 16.64], [6.263, 0.691, 16.681], [6.263, 8.799, 16.649], [0.011, 4.749, 17.938], [4.175, 4.748, 17.938], [4.178, 10.171, 17.992], [0.008, 10.171, 17.992], [0.009, 2.048, 17.992], [4.176, 2.048, 17.992], [4.176, 12.881, 18.019], [0.009, 12.881, 18.019], [0.016, 7.465, 18.049], [4.169, 7.465, 18.049], [2.093, 8.835, 19.393], [6.263, 8.824, 19.406], [2.093, 11.526, 19.374], [6.263, 11.521, 19.378], [2.093, 0.689, 19.416], [6.263, 0.689, 19.413], [2.093, 3.408, 19.355], [6.263, 3.411, 19.356], [2.093, 6.113, 19.383], [6.263, 6.116, 19.368], [0.004, 10.178, 20.791], [4.182, 10.178, 20.791], [0.008, 12.889, 20.775], [4.177, 12.889, 20.775], [0.01, 2.048, 20.767], [4.176, 2.048, 20.767], [0.003, 4.753, 20.731], [4.183, 4.753, 20.731], [0.017, 7.469, 20.809], [4.169, 7.469, 20.809], [2.093, 8.823, 22.191], [6.263, 8.825, 22.202], [2.093, 11.533, 22.15], [6.263, 11.542, 22.169], [2.093, 0.698, 22.192], [6.263, 0.702, 22.187], [2.093, 3.393, 22.15], [6.263, 3.396, 22.155], [2.093, 6.109, 22.165], [6.263, 6.114, 22.145]]}}, {"contact_face": "(010)", "contact_strains_percent": [-2.1, -3.5], "area_angstrom2": 113.1, "formula": "Cd55Nb35Pt70S59", "electron_barrier_eV": 0.27, "hole_barrier_eV": 1.89, "interface_energy_J_per_m2": 1.35, "rough_electron_barriers_at_the_semiconductors_upper_and_lower_faces_from_the_field_in_its_middle_eV": [-0.07, 0.61], "depth_of_the_deepest_atom_whose_bonding_differs_from_the_bulks_angstrom": 3.7, "k_mesh": [4, 2, 1], "largest_force_eV_per_angstrom": 0.117, "relaxation_settled": true, "thickest_mixed_layer_angstrom": 0.0, "contact_atoms": 105, "contact_atoms_over_3.6_angstrom_from_the_semiconductors": 75, "structure_from_the_learned_potential": {"lattice_angstrom": [[8.341, 0.0, 0.0], [0.0, 13.555, 0.0], [-2.409, 1.44, 39.995]], "species": ["Pt", "Pt", "Pt", "Nb", "Nb", "Pt", "Pt", "Pt", "Nb", "Pt", "Pt", "Pt", "Nb", "Pt", "Nb", "Pt", "Nb", "Nb", "Nb", "Nb", "Pt", "Pt", "Pt", "Pt", "Pt", "Pt", "Pt", "Pt", "Pt", "Nb", "S", "S", "S", "S", "S", "Cd", "Cd", "Cd", "Cd", "S", "S", "S", "Cd", "S", "S", "Cd", "Cd", "Cd", "Cd", "S", "Cd", "S", "Cd", "S", "Cd", "S", "Cd", "S", "Cd", "S", "Cd", "S", "Cd", "S", "Cd", "S", "Cd", "S", "Cd", "S", "Cd", "S", "Cd", "S", "Cd", "S", "Cd", "S", "Cd", "S", "Cd", "S", "Cd", "S", "Cd", "S", "Cd", "S", "Cd", "S", "Cd", "S", "Cd", "S", "Cd", "S", "Cd", "S", "Cd", "S", "Cd", "S", "Cd", "S", "Cd", "S", "Cd", "S", "Cd", "S", "Cd", "S", "S", "Cd", "Cd", "Cd", "S", "S", "Cd", "S", "Cd", "S", "Cd", "Cd", "S", "S", "S", "Cd", "S", "Cd", "Cd", "S", "S", "Cd", "Cd", "S", "Cd", "S", "Cd", "Cd", "S", "S", "S", "S", "Nb", "Pt", "Pt", "Nb", "Pt", "Pt", "Nb", "Nb", "Pt", "Pt", "Pt", "Pt", "Pt", "Pt", "Nb", "Pt", "Pt", "Nb", "Pt", "Pt", "Pt", "Pt", "Nb", "Pt", "Nb", "Pt", "Pt", "Nb", "Pt", "Nb", "Nb", "Nb", "Nb", "Nb", "Nb", "Pt", "Pt", "Pt", "Pt", "Pt", "Pt", "Pt", "Pt", "Pt", "Pt", "Nb", "Nb", "Nb", "Nb", "Nb", "Pt", "Pt", "Pt", "Pt", "Pt", "Pt", "Pt", "Pt", "Pt", "Pt", "Nb", "Nb", "Nb", "Nb", "Nb", "Pt", "Pt", "Pt", "Pt", "Pt", "Pt", "Pt", "Pt", "Pt", "Pt"], "cartesian_positions_angstrom": [[0.75, 4.358, -14.306], [3.602, 1.655, -14.314], [0.849, 12.462, -14.287], [6.441, 9.78, -14.291], [6.413, 12.501, -14.284], [3.59, 12.474, -14.279], [0.761, 7.076, -14.276], [3.577, 7.11, -14.278], [6.324, 7.079, -14.278], [0.827, 1.634, -14.265], [3.513, 4.374, -14.257], [3.648, 9.742, -14.257], [6.387, 1.647, -14.238], [0.86, 9.751, -14.245], [6.279, 4.354, -14.231], [5.062, 11.101, -12.36], [2.117, 5.774, -12.368], [2.253, 0.325, -12.333], [2.157, 3.017, -12.308], [2.302, 11.089, -12.266], [7.666, 5.702, -12.265], [4.989, 0.259, -12.26], [7.829, 0.243, -12.21], [4.857, 5.8, -12.251], [7.838, 11.072, -12.24], [7.732, 2.967, -12.199], [4.902, 2.996, -12.19], [2.086, 8.419, -12.2], [7.582, 8.371, -12.133], [4.901, 8.509, -11.587], [0.898, 4.44, -10.723], [1.146, 12.657, -10.556], [3.294, 1.742, -10.571], [3.191, 7.048, -10.486], [3.852, 10.46, -10.415], [6.16, 4.513, -10.223], [6.406, 1.52, -10.165], [6.291, 12.136, -10.152], [0.801, 9.666, -10.018], [6.586, 8.256, -9.928], [1.878, 10.684, -7.842], [6.291, 4.244, -7.76], [6.238, 0.257, -7.701], [2.182, 4.197, -7.892], [6.219, 11.206, -7.761], [6.329, 6.78, -7.722], [1.968, 13.225, -7.833], [2.258, 6.633, -7.659], [4.129, 10.256, -6.683], [4.27, 7.694, -6.601], [4.113, 3.36, -6.612], [3.991, 0.78, -6.663], [-0.198, 10.133, -6.539], [0.113, 7.588, -6.644], [0.176, 3.471, -6.643], [0.088, 0.884, -6.614], [0.0, 0.003, -4.214], [0.0, 11.004, -4.214], [0.0, 6.781, -4.214], [0.0, 4.226, -4.214], [4.17, 0.003, -4.214], [4.17, 11.004, -4.214], [4.17, 6.781, -4.214], [4.17, 4.226, -4.214], [6.256, 10.169, -3.01], [6.256, 7.615, -3.01], [6.256, 3.392, -3.01], [6.256, 0.837, -3.01], [2.085, 10.169, -3.01], [2.085, 7.615, -3.01], [2.085, 3.392, -3.01], [2.085, 0.837, -3.01], [2.085, 0.003, -0.602], [2.085, 11.004, -0.602], [2.085, 6.781, -0.602], [2.085, 4.226, -0.602], [6.256, 0.003, -0.602], [6.256, 11.004, -0.602], [6.256, 6.781, -0.602], [6.256, 4.226, -0.602], [0.0, 10.169, 0.602], [0.0, 7.615, 0.602], [0.0, 3.392, 0.602], [0.0, 0.837, 0.602], [4.17, 10.169, 0.602], [4.17, 7.615, 0.602], [4.17, 3.392, 0.602], [4.17, 0.837, 0.602], [4.17, 0.003, 3.01], [4.17, 11.004, 3.01], [4.17, 6.781, 3.01], [4.17, 4.226, 3.01], [0.0, 0.003, 3.01], [0.0, 11.004, 3.01], [0.0, 6.781, 3.01], [0.0, 4.226, 3.01], [2.085, 10.169, 4.214], [2.085, 7.615, 4.214], [2.085, 3.392, 4.214], [2.085, 0.837, 4.214], [6.256, 10.169, 4.214], [6.256, 7.615, 4.214], [6.256, 3.392, 4.214], [6.256, 0.837, 4.214], [6.306, -0.022, 6.582], [6.231, 10.978, 6.649], [6.216, 6.754, 6.59], [6.216, 4.198, 6.649], [2.114, -0.056, 6.554], [2.116, 10.951, 6.655], [2.08, 6.799, 6.615], [2.086, 4.24, 6.616], [4.192, 0.847, 7.707], [0.002, 3.357, 7.732], [-0.006, 10.128, 7.772], [4.181, 10.091, 7.861], [0.06, 0.805, 7.775], [8.298, 7.581, 7.81], [4.124, 3.408, 7.862], [4.168, 7.544, 7.909], [4.115, 13.396, 9.978], [0.015, 4.202, 10.151], [0.119, 13.46, 10.134], [8.293, 6.747, 10.182], [0.002, 10.936, 10.201], [4.167, 10.883, 10.33], [4.021, 4.227, 10.314], [4.144, 6.798, 10.346], [6.25, 0.865, 11.03], [6.219, 3.4, 11.203], [1.956, 3.161, 11.384], [1.983, 7.588, 11.426], [2.216, 0.656, 11.432], [6.307, 10.137, 11.469], [2.033, 10.146, 11.516], [6.284, 7.556, 11.6], [6.944, 0.591, 13.361], [6.527, 4.688, 13.468], [3.798, 0.461, 13.492], [1.384, 6.792, 13.73], [4.25, 8.713, 13.817], [6.667, 11.141, 13.889], [1.437, 11.074, 13.921], [1.101, 3.118, 13.964], [5.934, 6.962, 14.061], [3.621, 6.921, 15.274], [5.381, 12.652, 15.429], [8.201, 12.508, 15.443], [5.384, 1.837, 15.463], [5.2, 4.624, 15.485], [8.035, 4.573, 15.501], [8.225, 9.837, 15.51], [2.613, 12.552, 15.525], [2.47, 4.519, 15.528], [7.89, 7.232, 15.561], [2.666, 9.655, 15.553], [2.555, 1.751, 15.553], [5.425, 9.794, 15.544], [8.162, 1.745, 15.648], [6.793, 11.214, 17.457], [6.724, 3.135, 17.475], [3.996, 0.388, 17.485], [1.205, 11.185, 17.506], [1.121, 5.826, 17.542], [6.762, 0.364, 17.518], [1.176, 0.367, 17.529], [3.946, 3.103, 17.55], [1.202, 8.486, 17.552], [4.008, 11.209, 17.547], [1.141, 3.128, 17.569], [6.652, 5.829, 17.574], [3.993, 8.483, 17.612], [6.727, 8.52, 17.606], [3.891, 5.764, 17.657], [8.152, 9.86, 19.57], [8.157, 12.579, 19.562], [8.121, 1.742, 19.562], [8.099, 4.459, 19.591], [8.106, 7.156, 19.602], [2.605, 9.864, 19.575], [2.613, 12.578, 19.554], [2.583, 1.726, 19.577], [2.55, 4.437, 19.624], [2.555, 7.152, 19.636], [5.358, 9.866, 19.588], [5.364, 12.57, 19.562], [5.346, 1.73, 19.562], [5.322, 4.434, 19.611], [5.311, 7.146, 19.653], [3.979, 11.226, 21.61], [3.978, 0.37, 21.62], [3.949, 3.076, 21.629], [3.931, 5.798, 21.664], [3.95, 8.515, 21.638], [6.775, 11.223, 21.608], [6.766, 0.373, 21.618], [6.743, 3.085, 21.63], [6.726, 5.798, 21.664], [6.749, 8.513, 21.638], [1.188, 11.226, 21.607], [1.18, 0.374, 21.617], [1.152, 3.082, 21.635], [1.137, 5.798, 21.655], [1.159, 8.516, 21.639], [8.158, 12.566, 23.669], [8.14, 1.716, 23.668], [8.102, 4.439, 23.677], [8.095, 7.168, 23.684], [8.141, 9.877, 23.659], [2.61, 12.571, 23.673], [2.597, 1.724, 23.671], [2.562, 4.443, 23.679], [2.541, 7.162, 23.692], [2.601, 9.877, 23.646], [5.376, 12.562, 23.67], [5.353, 1.731, 23.669], [5.303, 4.436, 23.688], [5.291, 7.164, 23.684], [5.346, 9.866, 23.655]]}, "structure_relaxed_in_r2scan": {"lattice_angstrom": [[8.341, 0.0, 0.0], [0.0, 13.555, 0.0], [-2.428, 1.444, 40.021]], "species": ["Pt", "Pt", "Pt", "Nb", "Nb", "Pt", "Pt", "Pt", "Nb", "Pt", "Pt", "Pt", "Nb", "Pt", "Nb", "Pt", "Nb", "Nb", "Nb", "Nb", "Pt", "Pt", "Pt", "Pt", "Pt", "Pt", "Pt", "Pt", "Pt", "Nb", "S", "S", "S", "S", "S", "Cd", "Cd", "Cd", "Cd", "S", "S", "S", "Cd", "S", "S", "Cd", "Cd", "Cd", "Cd", "S", "Cd", "S", "Cd", "S", "Cd", "S", "Cd", "S", "Cd", "S", "Cd", "S", "Cd", "S", "Cd", "S", "Cd", "S", "Cd", "S", "Cd", "S", "Cd", "S", "Cd", "S", "Cd", "S", "Cd", "S", "Cd", "S", "Cd", "S", "Cd", "S", "Cd", "S", "Cd", "S", "Cd", "S", "Cd", "S", "Cd", "S", "Cd", "S", "Cd", "S", "Cd", "S", "Cd", "S", "Cd", "S", "Cd", "S", "Cd", "S", "Cd", "S", "S", "Cd", "Cd", "Cd", "S", "S", "Cd", "S", "Cd", "S", "Cd", "Cd", "S", "S", "S", "Cd", "S", "Cd", "Cd", "S", "S", "Cd", "Cd", "S", "Cd", "S", "Cd", "Cd", "S", "S", "S", "S", "Nb", "Pt", "Pt", "Nb", "Pt", "Pt", "Nb", "Nb", "Pt", "Pt", "Pt", "Pt", "Pt", "Pt", "Nb", "Pt", "Pt", "Nb", "Pt", "Pt", "Pt", "Pt", "Nb", "Pt", "Nb", "Pt", "Pt", "Nb", "Pt", "Nb", "Nb", "Nb", "Nb", "Nb", "Nb", "Pt", "Pt", "Pt", "Pt", "Pt", "Pt", "Pt", "Pt", "Pt", "Pt", "Nb", "Nb", "Nb", "Nb", "Nb", "Pt", "Pt", "Pt", "Pt", "Pt", "Pt", "Pt", "Pt", "Pt", "Pt", "Nb", "Nb", "Nb", "Nb", "Nb", "Pt", "Pt", "Pt", "Pt", "Pt", "Pt", "Pt", "Pt", "Pt", "Pt"], "cartesian_positions_angstrom": [[0.782, 4.342, -14.309], [3.611, 1.65, -14.316], [0.869, 12.465, -14.3], [6.451, 9.799, -14.29], [6.428, 12.502, -14.282], [3.613, 12.462, -14.292], [0.774, 7.048, -14.291], [3.592, 7.096, -14.27], [6.337, 7.078, -14.3], [0.848, 1.632, -14.271], [3.525, 4.363, -14.276], [3.687, 9.741, -14.247], [6.4, 1.646, -14.239], [0.874, 9.749, -14.242], [6.307, 4.354, -14.218], [5.077, 11.104, -12.336], [2.143, 5.783, -12.342], [2.28, 0.305, -12.34], [2.176, 3.027, -12.289], [2.326, 11.072, -12.257], [7.684, 5.702, -12.28], [5.002, 0.257, -12.272], [7.864, 0.241, -12.217], [4.865, 5.768, -12.266], [7.868, 11.09, -12.232], [7.761, 2.971, -12.209], [4.901, 2.989, -12.194], [2.011, 8.429, -12.217], [7.508, 8.388, -12.172], [4.831, 8.477, -11.612], [0.887, 4.45, -10.704], [1.169, 12.681, -10.538], [3.297, 1.733, -10.547], [3.059, 7.137, -10.432], [3.855, 10.428, -10.394], [6.145, 4.519, -10.237], [6.458, 1.521, -10.184], [6.298, 12.15, -10.153], [0.743, 9.649, -10.015], [6.54, 8.252, -9.917], [1.867, 10.708, -7.83], [6.286, 4.272, -7.756], [6.228, 0.272, -7.721], [2.188, 4.216, -7.881], [6.215, 11.205, -7.726], [6.323, 6.821, -7.737], [1.957, 13.269, -7.894], [2.259, 6.669, -7.742], [4.112, 10.243, -6.706], [4.255, 7.692, -6.585], [4.122, 3.348, -6.629], [3.983, 0.78, -6.639], [-0.195, 10.121, -6.543], [0.122, 7.586, -6.633], [0.17, 3.463, -6.668], [0.089, 0.89, -6.592], [0.0, 0.003, -4.214], [0.0, 11.004, -4.214], [0.0, 6.781, -4.214], [0.0, 4.226, -4.214], [4.17, 0.003, -4.214], [4.17, 11.004, -4.214], [4.17, 6.781, -4.214], [4.17, 4.226, -4.214], [6.256, 10.169, -3.01], [6.256, 7.615, -3.01], [6.256, 3.392, -3.01], [6.256, 0.837, -3.01], [2.085, 10.169, -3.01], [2.085, 7.615, -3.01], [2.085, 3.392, -3.01], [2.085, 0.837, -3.01], [2.085, 0.003, -0.602], [2.085, 11.004, -0.602], [2.085, 6.781, -0.602], [2.085, 4.226, -0.602], [6.256, 0.003, -0.602], [6.256, 11.004, -0.602], [6.256, 6.781, -0.602], [6.256, 4.226, -0.602], [0.0, 10.169, 0.602], [0.0, 7.615, 0.602], [0.0, 3.392, 0.602], [0.0, 0.837, 0.602], [4.17, 10.169, 0.602], [4.17, 7.615, 0.602], [4.17, 3.392, 0.602], [4.17, 0.837, 0.602], [4.17, 0.003, 3.01], [4.17, 11.004, 3.01], [4.17, 6.781, 3.01], [4.17, 4.226, 3.01], [0.0, 0.003, 3.01], [0.0, 11.004, 3.01], [0.0, 6.781, 3.01], [0.0, 4.226, 3.01], [2.085, 10.169, 4.214], [2.085, 7.615, 4.214], [2.085, 3.392, 4.214], [2.085, 0.837, 4.214], [6.256, 10.169, 4.214], [6.256, 7.615, 4.214], [6.256, 3.392, 4.214], [6.256, 0.837, 4.214], [6.311, -0.022, 6.598], [6.234, 10.981, 6.636], [6.221, 6.752, 6.604], [6.219, 4.2, 6.638], [2.12, -0.064, 6.561], [2.116, 10.949, 6.642], [2.086, 6.793, 6.627], [2.092, 4.24, 6.603], [4.192, 0.852, 7.69], [0.007, 3.352, 7.735], [-0.006, 10.136, 7.788], [4.184, 10.094, 7.873], [0.073, 0.802, 7.764], [8.306, 7.589, 7.793], [4.128, 3.406, 7.873], [4.17, 7.549, 7.904], [4.168, 13.414, 9.986], [0.031, 4.203, 10.125], [0.158, 13.453, 10.146], [8.298, 6.747, 10.183], [0.008, 10.934, 10.196], [4.167, 10.9, 10.308], [4.014, 4.225, 10.304], [4.141, 6.793, 10.363], [6.296, 0.898, 10.963], [6.222, 3.427, 11.218], [1.952, 3.157, 11.413], [1.978, 7.583, 11.431], [2.262, 0.648, 11.416], [6.296, 10.151, 11.497], [2.048, 10.148, 11.546], [6.294, 7.573, 11.56], [6.91, 0.605, 13.336], [6.575, 4.73, 13.42], [3.77, 0.448, 13.544], [1.399, 6.84, 13.791], [4.263, 8.766, 13.784], [6.677, 11.197, 13.854], [1.436, 11.106, 13.888], [1.093, 3.081, 13.922], [5.949, 6.965, 14.044], [3.667, 6.943, 15.292], [5.357, 12.608, 15.435], [8.186, 12.522, 15.416], [5.396, 1.817, 15.456], [5.259, 4.607, 15.446], [8.063, 4.552, 15.529], [8.229, 9.836, 15.538], [2.58, 12.55, 15.524], [2.458, 4.527, 15.524], [7.847, 7.232, 15.578], [2.656, 9.692, 15.566], [2.538, 1.797, 15.549], [5.432, 9.788, 15.537], [8.142, 1.717, 15.634], [6.776, 11.218, 17.472], [6.724, 3.124, 17.496], [3.991, 0.382, 17.477], [1.184, 11.196, 17.521], [1.112, 5.823, 17.55], [6.766, 0.367, 17.54], [1.168, 0.377, 17.538], [3.952, 3.09, 17.528], [1.193, 8.487, 17.546], [3.993, 11.216, 17.532], [1.131, 3.13, 17.572], [6.658, 5.81, 17.584], [3.991, 8.499, 17.61], [6.733, 8.531, 17.616], [3.887, 5.744, 17.642], [8.143, 9.864, 19.567], [8.157, 12.586, 19.582], [8.12, 1.743, 19.587], [8.088, 4.451, 19.594], [8.11, 7.152, 19.628], [2.592, 9.86, 19.578], [2.604, 12.577, 19.558], [2.574, 1.726, 19.579], [2.543, 4.441, 19.62], [2.554, 7.152, 19.63], [5.356, 9.866, 19.601], [5.369, 12.574, 19.569], [5.345, 1.733, 19.576], [5.319, 4.43, 19.611], [5.32, 7.149, 19.641], [3.97, 11.218, 21.623], [3.978, 0.371, 21.629], [3.947, 3.083, 21.65], [3.927, 5.801, 21.671], [3.951, 8.508, 21.662], [6.772, 11.223, 21.616], [6.759, 0.369, 21.634], [6.724, 3.09, 21.646], [6.71, 5.801, 21.674], [6.739, 8.514, 21.648], [1.197, 11.224, 21.626], [1.197, 0.372, 21.634], [1.16, 3.08, 21.642], [1.144, 5.792, 21.658], [1.167, 8.518, 21.647], [8.157, 12.562, 23.707], [8.135, 1.719, 23.679], [8.102, 4.433, 23.693], [8.097, 7.163, 23.702], [8.131, 9.868, 23.68], [2.612, 12.57, 23.685], [2.59, 1.728, 23.695], [2.554, 4.442, 23.699], [2.532, 7.161, 23.708], [2.593, 9.878, 23.667], [5.386, 12.558, 23.692], [5.357, 1.733, 23.691], [5.304, 4.43, 23.713], [5.296, 7.165, 23.708], [5.347, 9.871, 23.666]]}}], "notes_on_the_results": {"notes": ["at electron barriers under 0.18 eV the Fermi level is inside r²SCAN's own conduction band, whose electrons may hold the barrier up", "the search could add or remove atoms at the chemical potentials given, as if from a reservoir, and the interface energy includes what that gained; had the two crystals been their only source, with pure elements left over, the same cells would give 1.47 J/m², or less if those elements reacted in turn", "the calculated gap is 0.2 to 0.4 eV narrower than the measured one"]}, "run_times": ["structure search with the learned potential PET-MAD, 7 runs (202 to 234 atoms): 923 to 1,799 s each on 16 vCPUs (AMD EPYC, Intel Xeon).", "r²SCAN relaxation in our DFT code, 4 runs (216 to 219 atoms): 214 to 560 s each on 60 vCPUs (AMD EPYC, Intel Xeon).", "r²SCAN single point in our DFT code (216 atoms): 597 s on 60 vCPUs (AMD EPYC).", "r²SCAN single point in our DFT code, 3 runs (218 to 219 atoms): 209 to 750 s each on 60 vCPUs (AMD EPYC, Intel Xeon)."]}